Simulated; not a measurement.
{"formula": "Bi2MnPd3O8", "space_group": "P-1", "property": "magnetic moments under pressure", "method": {"name": "r²SCAN+U (U = 1.7 eV on Mn), from cells of slightly less and more volume with the shape and atoms relaxed, at 0 K", "program": "dft", "known_error": "In our tests of r²SCAN on three strongly magnetic metals, the net moment's fall with pressure was within 12% of the measured one in two of them, but three times too small in YFe₂, and in 29 crystals whose d ln m/d ln V was 1 or more, another meta-GGA found no magnetic order in half, and typically differed by a factor of two in the rest."}, "notes": ["The values leave out spin–orbit coupling.", "The remaining notes are on the crystal's structure and ground state.", "r²SCAN+U can choose the wrong magnetic order, or give one to a crystal that really has none."], "caution": "The crystal's structure or ground state is in some doubt; see the notes after the results.", "structure": {"cell": {"a": 5.608, "b": 6.016, "c": 6.442, "alpha": 114.08, "beta": 96.77, "gamma": 110.76}, "sites": [["Bi", "2i", 0.3554, 0.7413, 0.6474], ["Mn", "1a", 0, 0, 0], ["Pd", "1b", 0, 0, 0.5], ["Pd", "1c", 0, 0.5, 0], ["Pd", "1e", 0.5, 0.5, 0], ["O", "2i", 0.0226, 0.3732, 0.2484], ["O", "2i", 0.1316, 0.8971, 0.2201], ["O", "2i", 0.3397, 0.3593, 0.6462], ["O", "2i", 0.364, 0.1455, 0.9947]], "relaxed_in": "r²SCAN+U (U = 1.7 eV on Mn)", "starting_structure": "a guess, made by putting other elements into another crystal's structure, and relaxing or resizing it with learned potentials"}, "values": {"log_moment_slope_with_log_volume": null, "hydrostatic_bulk_modulus_GPa": null}, "ground_state": {"method": "r²SCAN+U", "program": "dft", "energy_above_hull_meV_per_atom": 0, "magnetic_order": "ferromagnetic"}, "notes_on_the_results": {"notes": ["Under pressure the cell has a strain that costs next to nothing, so no slope is given.", "The remaining notes are on the crystal's structure and ground state.", "The ground state's Fermi level lies about 0.4 eV below a gap of about 0.4 eV, with 1 hole between them for every 14 atoms.", "The crystal comes out as a metal with its U, which suits insulators: a U favours moments, and an order of charges or orbitals that would open a gap can be missed."]}, "run_times": {"this_property": ["r²SCAN+U relaxation in a fixed cell, 7 runs (14 atoms, 576 k-points, spin-polarised): from 2.4 min (5 steps) to 4.1 min (6 steps) on 16 vCPUs (AMD EPYC), summing to 20 min."]}}